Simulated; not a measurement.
{"formula": "K2Mn2C12O12·2H2O", "space_group": "P2_1/c", "property": "vacancy", "of": {"defect": "C vacancy", "charge": 0}, "method": {"name": "r²SCAN+rVV10 supercell, relaxed in a fixed cell", "program": "dft", "known_error": "In 25 pure metals the vacancy's energy was 0.3 eV from the measured one on average and up to 1.1 eV off, and five vacancies other than O's in compounds with a gap were 0.2 to 1.1 eV too low; no alloy or metallic compound was checked, and of magnetic compounds only two oxides, whose O vacancies were 0.3 and 0.9 eV too high."}, "notes": ["Only the neutral defect was calculated, though in a crystal with a gap a charged one may cost less.", "An element's sites are numbered in the order in which the structure lists them.", "The remaining notes are on the crystal's structure and ground state.", "Without a U, the gap in r²SCAN+rVV10 of a compound with moments on an open d shell can be several times too narrow.", "r²SCAN+rVV10 can choose the wrong magnetic order, or give one to a crystal that really has none."], "values": {"formation_energy_with_its_atom_put_in_its_element_eV": null, "element_as": null, "change_of_net_moment_muB": null}, "structure": {"cell": {"a": 8.354, "b": 10.812, "c": 9.303, "beta": 118.49}, "sites": [["K", "4e", 0.1153, 0.1746, 0.1238], ["Mn", "4e", 0.4161, 0.5967, 0.6825], ["H", "4e", 0.3724, 0.1132, 0.4796], ["H", "4e", 0.4154, 0.2522, 0.524], ["C", "4e", 0.0529, 0.5618, 0.9], ["C", "4e", 0.1162, 0.6167, 0.7872], ["C", "4e", 0.1212, 0.0108, 0.6685], ["C", "4e", 0.173, 0.5536, 0.0674], ["C", "4e", 0.2441, 0.0314, 0.8487], ["C", "4e", 0.3443, 0.6286, 0.1325], ["O", "4e", 0.0355, 0.7067, 0.7002], ["O", "4e", 0.2051, 0.522, 0.4479], ["O", "4e", 0.2473, 0.5557, 0.7873], ["O", "4e", 0.3242, 0.7346, 0.0702], ["O", "4e", 0.3733, 0.1074, 0.8873], ["O", "4e", 0.3879, 0.1744, 0.5615], ["O", "4e", 0.4938, 0.587, 0.2417]], "relaxed_in": "r²SCAN+rVV10", "starting_structure": "a measured one from the Crystallography Open Database"}, "ground_state": {"method": "r²SCAN+rVV10", "program": "dft", "energy_above_hull_meV_per_atom": 127, "magnetic_order": "antiferromagnetic"}, "notes_on_the_results": {"notes": ["Its energy isn't settled. Of the 87 atoms over 5.1 Å away, it moves 3 by more than the 0.5 Å that is allowed. The largest such move is H's 0.79 Å, so the supercell may be too small for it, or the crystal unstable. In a supercell of 136 atoms that repeats every 9.3 Å, the calculation gave 1.89 eV for the vacancy on C4, against graphite (space group P6_3/mmc). A lone vacancy's energy in this crystal may be very different, so nothing here counts as a value. A learned potential (PET-OMat) gave DFT its first guess."]}, "run_times": {"this_property": ["The learned potential PET-OMat, relaxations of a supercell with a vacancy (135 atoms, 6 defect positions): 11 min on 16 vCPUs (Intel Xeon).", "r²SCAN+rVV10 relaxation in a fixed cell, 8 runs (4 k-points, spin-polarised): from 95 s (135 atoms, 11 steps) to 3.0 min (135 atoms, 14 steps) on 16 vCPUs (AMD EPYC), summing to 17 min.", "r²SCAN+rVV10 single point, 6 runs (spin-polarised): from 17 s (68 atoms, 8 k-points) to 75 s (135 atoms, 12 k-points) on 16 vCPUs (AMD EPYC), summing to 5.7 min.", "Together these used 9.0 vCPU-hours.", "Its runs, timed or not, include those on the perfect crystal, but not any shared ones behind its element's energy."]}}